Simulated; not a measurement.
{"formula": "Ba3SrIr2O9", "space_group": "P-3m1", "property": "Mössbauer parameters", "of": {"nucleus": "193Ir"}, "method": {"name": "r²SCAN", "program": "dft", "known_error": "These runs use the DFT code's usual PAW data, as the ground state did."}, "notes": ["The hyperfine field rests on the calculated magnetic order, leaves out its orbital and dipolar parts, which can be as large, and isn't given as a value. It has hardly been tested at this nucleus, and may be several times off.", "Spin–orbit coupling is left out, which can move the gradients at and beside Ir. In our tests it moved some heavy elements' by next to nothing, and Bi's in Bi₂Se₃ by over half.", "The gradients are those of the magnetic state, whose order, uneven filling of the orbitals or slight distortion can give a site a gradient or an asymmetry that the structure's symmetry forbids.", "The gradient at Ir depends on how its open d shell is filled, which spin–orbit coupling, left out here, can change. In our tests on four salts of Fe with nearly degenerate d orbitals, the splittings were mostly 1.6 to 3 times too large.", "The remaining notes are on the crystal's structure and ground state.", "Without a U, r²SCAN can turn an insulating oxide or halide with moments into a metal.", "The magnetic orders were compared without spin–orbit coupling, which is strong on Ir, and can change which is lowest.", "r²SCAN can give a metal moments that are too large, or that the real one lacks, and can choose the wrong order."], "caution": "The crystal's structure or ground state is in some doubt; see the notes after the results.", "structure": {"cell": {"a": 5.889, "c": 7.355}, "sites": [["Ba", "1a", 0, 0, 0], ["Ba", "2d", "1/3", "2/3", 0.3233], ["Sr", "1b", 0, 0, 0.5], ["Ir", "2d", "1/3", "2/3", 0.8472], ["O", "3e", 0.5, 0, 0], ["O", "6i", 0.1813, 0.8187, 0.6962]], "relaxed_in": "r²SCAN", "starting_structure": "a calculated one from the Alexandria database"}, "values": {"sites": {"Ir": {"isomer_shift_mm_per_s": -0.12, "quadrupole_splitting_mm_per_s": -0.59, "Vzz_1e21_V_per_m2": -3.79, "asymmetry": 0, "Vzz_axis": "along c", "contact_hyperfine_field_T": null}}}, "ground_state": {"method": "r²SCAN", "program": "dft", "energy_above_hull_meV_per_atom": 9, "magnetic_order": "ferromagnetic", "kind_of_order_is_decided_in_this_method": false}, "notes_on_the_results": {"notes": ["The parameters are for atoms at rest. Velocities are for the γ ray of 73 keV. The splitting has the sign of eQVzz, for the ground level's tabulated quadrupole moment Q of +751 mb (Stone, IAEA, INDC(NDS)-0833, 2021).", "At Ir the calculation gives a contact hyperfine field of −62.6 T, counted as positive along the crystal's net spin moment.", "By Löwdin's projections in the DFT code, Ir's d orbitals hold 6.78 electrons, and dxy + dx²−y² − (dxz + dyz)/2 − dz² is −0.04, with z along the axis of Vzz. These counts move charge from anions to cations, so they compare only between sites with like neighbours, and to about 0.03 electron. A positive imbalance makes Vzz more positive, but uneven p orbitals, which aren't counted, often outweigh it.", "The isomer shift is against Ir metal, from the density at the nucleus by a straight line that is fitted to the measured shifts of 7 sites. So few sites make the known error itself unsure, and five of them are complex ions, which we calculated in salts of our own choice.", "The remaining notes are on the crystal's structure and ground state.", "The magnetic order is undecided, since the lowest states are too close to rank with confidence.", "The Ir ions lie on a symmetry axis and, by a rough count from the net moment, may have their d level partly filled, and no run started from a Jahn–Teller distortion that alternates from ion to ion. So r²SCAN could have missed a gap that needs such a distortion, or an order of the orbitals or charges.", "Spin–orbit coupling takes the ground state's density of states at the Fermi level from 0.16 to 0.20 per eV per atom.", "By the formula's charges, its Ir has four 5d electrons, and in an octahedron spin–orbit coupling usually leaves such an ion with no moment (J = 0). So the real crystal may well have no moments on Ir, and no order of them. In our tests K₂OsBr₆ and Ba₂YIrO₆ kept their moments even with the coupling, though both are really non-magnetic (Warzanowski et al., doi:10.1103/PhysRevB.108.125120, 2023; and Hammerath et al., arXiv:1707.06027, 2017)."]}, "run_times": {"this_property": ["r²SCAN single point with electric field gradients (15 atoms, 972 k-points, spin-polarised): 2.0 min on 4 vCPUs (Intel Xeon).", "r²SCAN single point with electric field gradients on a coarser k-mesh as a check (15 atoms, 525 k-points, spin-polarised): 62 s on 4 vCPUs (Intel Xeon).", "r²SCAN single point (15 atoms, 576 k-points, spin-polarised): 28 s on 16 vCPUs (AMD EPYC).", "Together these used 20 vCPU-minutes."]}}